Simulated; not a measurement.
{"formula": "Ca2Rh4Sn3", "space_group": "Cmce", "property": "optical response and colour of a metal", "method": {"name": "r²SCAN", "program": "dft", "known_error": "In our tests on 21 metals, its reflectance near 633 nm missed the measured one by 4 percentage points in the median, but by 19 to 28 in copper, TiN and AuAl₂, and in an earlier test by 38 in VN."}, "notes": ["The spectrum is that of independent particles, without local fields or spin–orbit coupling. The free electrons' damping isn't calculated, but taken as 0.1 eV. The transitions between bands are smeared by 0.1 eV, and their lifetimes, which would smooth peaks and dips, are left out.", "A reflectance is a flat surface's at normal incidence, and the colour is that of its mirror reflection in daylight. They and ε are means over polarisations. The film is free-standing and has that mean ε, and the sunlight is AM1.5G. The sphere is far smaller than the wavelength, and a value for a range is a mean over photon energy.", "The lowest plasmon is taken as the first energy at which ε₁ rises through zero with an ε₂ under 2, or under 5 if that zero is sharp. The strongest peak of energy loss can lie far higher. Over 8 eV ε₁ often grazes zero, so the plasmon can be many eV wide, and another zero could have counted. Its energy hasn't been tested against measurement."], "structure": {"cell": {"a": 6.041, "b": 15.889, "c": 7.373}, "sites": [["Ca", "8f", 0, 0.1007, 0.4191], ["Rh", "8e", 0.25, 0.4306, 0.25], ["Rh", "8f", 0, 0.1728, 0.0226], ["Sn", "4a", 0, 0, 0], ["Sn", "8e", 0.25, 0.2658, 0.25]], "relaxed_in": "r²SCAN", "starting_structure": "a calculated one from the Open Quantum Materials Database"}, "values": {"unscreened_plasma_energy_of_free_electrons_eV": 2.63, "least_unscreened_plasma_energy_over_polarisations_eV": 2.55, "polarisation_of_plasmon_and_onset": "none, as they are those of the mean ε", "lowest_plasmon_eV": 12.81, "interband_onset_eV": null, "reflectance_percent": {"450 nm": 49, "550 nm": 55, "633 nm": 59, "650 nm": 60}, "permittivity_at_633_nm": {"ε1": -6.2, "ε2": 17}, "interband_ε2": {"0.5 eV": 86, "0.75 eV": 63, "1 eV": 43, "1.25 eV": 29, "1.5 eV": 24, "2 eV": 16, "3 eV": 9.4, "5 eV": 6.3}, "plasmonic_quality_−ε1/ε2_at_633_nm": 0.36, "colour_CIELAB": {"L*": 79, "a*": 1, "b*": 6, "C*": 6}, "sunlight_absorbed_by_an_opaque_piece_percent": 40, "daylight_through_a_10_nm_film_percent": 30, "width_of_hyperbolic_range_eV": 0.0, "absorption_of_a_small_sphere_in_water_um2_per_um3": {"400 to 700 nm": 22, "700 to 1350 nm": 5.3}, "mean_interband_ε2_from_800_to_2500_nm": 46}, "ground_state": {"method": "r²SCAN", "program": "dft", "energy_above_hull_meV_per_atom": 1, "magnetic_order": "none"}, "notes_on_the_results": {"notes": ["The free electrons' plasma energy is 2.63 eV (2.6 along a, 2.7 along b and 2.6 along c). The mean ε₁ first rises through zero at 0.39 eV, but with an ε₂ of 109 that is too damped to count as a plasmon. The lowest zero that is sharp, or has little loss, is the plasmon at 12.81 eV.", "The mean ε₂ of the transitions between bands is already over 1 at 0.3 eV, the lowest energy that is looked at, so no onset is given. A clear window, in which it stays under 1 just above the plasmon, is looked for only where the plasmon lies under 5 eV.", "At 633 nm, depending on the polarisation, it reflects 57% along a, 61% along b and 59% along c, a contrast of 4 points.", "The absorption of a small sphere of it in water has no strong, clear peak between 0.5 and 5 eV, but rises to 63 μm² per μm³ by 5 eV. The sphere's plasmon needs ε₁ near −3.5 and a small ε₂.", "From 6.46 eV to 7.92 eV, ε₁ is negative for one polarisation and positive for another, and that is the widest of several such stretches. But to count as hyperbolic it has to be larger in size than ε₂ in both, and no such range is 0.05 eV wide. Within that stretch it comes nearest at 7.36 eV, where ε is −0.66 + 4.7i along a, 0.60 + 4.3i along b and −0.32 + 5.3i along c."]}, "run_times": {"this_property": ["r²SCAN single point with independent-particle optics (18 atoms, 160 k-points, 80-point k-mesh for the optics, 294 bands, k·p interpolation between the k-points): 61 s on 16 vCPUs (AMD EPYC)."]}}